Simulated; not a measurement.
{"formula": "CrPaGe2O8", "space_group": "I-4m2", "property": "electric field gradients and quadrupole couplings", "method": {"name": "r²SCAN+U (U = 1 eV on Cr)", "program": "dft", "known_error": "In our tests on 74 crystals, none a known magnet or with a U, 83 quadrupole couplings lay typically 10% from the measured ones, but small ones can be far off, and in four salts with nearly degenerate d orbitals Fe's Mössbauer splittings were mostly 1.6 to 3 times too large."}, "notes": ["The gradients are for atoms at rest. Vzz is the tensor's principal value of largest size. A coupling is the size of eQVzz/h, for the isotope's tabulated quadrupole moment Q (Stone, IAEA, INDC(NDS)-0833, 2021). A site's number counts its element's sites in the structure's order.", "Spin–orbit coupling is left out, which can move the gradients at and beside Pa. In our tests it moved some heavy elements' by next to nothing, and Bi's in Bi₂Se₃ by over half.", "The gradients are those of the magnetic state, whose order, uneven filling of the orbitals or slight distortion can give a site a gradient or an asymmetry that the structure's symmetry forbids. Where it makes a site's atoms differ, the largest is given. An NQR line leaves out the hyperfine field of that order, which would split it.", "The remaining notes are on the crystal's structure and ground state.", "Few compounds of Pa have been made, so a missing competing phase is likelier than usual.", "In our tests on oxides, the gap in r²SCAN with a U missed measured ones by 0.5 eV on average, and was about as often too wide as too narrow.", "r²SCAN+U can choose the wrong magnetic order, or give one to a crystal that really has none."], "values": {"sites": {"Cr": {"Vzz_1e21_V_per_m2": 4.81, "asymmetry": 0.0, "isotope": "53Cr", "quadrupole_coupling_size_MHz": 17.4, "highest_NQR_line_MHz": 8.72}, "Pa": {"Vzz_1e21_V_per_m2": null}, "Ge1": {"Vzz_1e21_V_per_m2": -8.07, "asymmetry": 0.0, "isotope": "73Ge", "quadrupole_coupling_size_MHz": 38.2, "highest_NQR_line_MHz": 6.37}, "Ge2": {"Vzz_1e21_V_per_m2": -4.87, "asymmetry": 0.0, "isotope": "73Ge", "quadrupole_coupling_size_MHz": 23.1, "highest_NQR_line_MHz": 3.85}, "O1": {"Vzz_1e21_V_per_m2": 8.29, "asymmetry": 0.35, "Vzz_axis": "towards a neighbouring Ge", "isotope": "17O", "quadrupole_coupling_size_MHz": 5.13, "highest_NQR_line_MHz": 1.5}, "O2": {"Vzz_1e21_V_per_m2": 10.8, "asymmetry": 0.36, "Vzz_axis": "towards a neighbouring Ge", "isotope": "17O", "quadrupole_coupling_size_MHz": 6.68, "highest_NQR_line_MHz": 1.96}}}, "structure": {"cell": {"a": 6.725, "c": 6.438}, "sites": [["Cr", "2a", 0, 0, 0], ["Pa", "2c", 0, 0.5, 0.25], ["Ge", "2b", 0, 0, 0.5], ["Ge", "2d", 0, 0.5, 0.75], ["O", "8i", 0.1849, 0, 0.6865], ["O", "8i", 0.3059, 0, 0.063]], "relaxed_in": "r²SCAN+U (U = 1 eV on Cr)", "starting_structure": "a calculated one from the Alexandria database"}, "ground_state": {"method": "r²SCAN+U", "program": "dft", "energy_above_hull_meV_per_atom": 216, "magnetic_order": "antiferromagnetic"}, "notes_on_the_results": {"notes": ["In 10²¹ V/m², Vzz comes out as +30.1 (asymmetry 0.00) at Pa. That isn't given as a value, since the f shell may be partly filled, and this calculation can't be relied on for which of its orbitals are filled.", "By Löwdin's projections, O1's p orbital along the axis of Vzz holds 1.52 electrons, and the two across it 1.72 each on average; O2's p orbital along the axis of Vzz holds 1.51 electrons, and the two across it 1.74 each on average. These counts move charge from anions to cations, so they compare only between sites with like neighbours, and to about 0.03 electron. In our tests such counts followed large changes of a gradient, but not always those of about 10%."]}, "run_times": {"this_property": ["r²SCAN+U single point with electric field gradients (24 atoms, 128 k-points, spin-polarised): 13 s on 16 vCPUs (AMD EPYC).", "r²SCAN+U single point (24 atoms, 128 k-points, spin-polarised): 35 s on 16 vCPUs (Intel Xeon).", "Together these used 13 vCPU-minutes."]}}